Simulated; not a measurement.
{"formula": "Pd3Au2", "space_group": "P2_1/m", "property": "magnetic ground state among collinear orders", "method": {"name": "r²SCAN", "program": "dft", "known_error": "On metals with no moment on V to Ni or in an f shell in our tests, it told rightly whether a magnet has a net moment or is an antiferromagnet in 4 of 7, gave moments to 7 of 18 that have no magnetic order, and made weak magnets' moments several times too large. Its competing phases and elements may have used any of our builds. Put on one zero, their energies agreed within 0.13 meV per atom in nine of ten, but about one magnetic run in fifty ended in another state."}, "notes": ["The moments are spins alone, and a site's is that within a sphere whose radius is about 0.4 of its atom's shortest bond.", "A label such as Pd1 counts that element's sites, in the structure's order.", "The values with spin–orbit coupling rest on a further run, with no atom moved and the spins started along c. All the others leave it out."], "caution": "Some of these results are doubtful; see the notes after them.", "structure": {"cell": {"a": 4.858, "b": 4.688, "c": 7.427, "beta": 108.9}, "sites": [["Pd", "2e", 0.066, 0.25, 0.2987], ["Pd", "2e", 0.2676, 0.25, 0.7011], ["Pd", "2e", 0.8719, 0.25, 0.9024], ["Au", "2e", 0.4663, 0.25, 0.1013], ["Au", "2e", 0.6738, 0.25, 0.5047]], "relaxed_in": "r²SCAN", "starting_structure": "a calculated one from the Alexandria database"}, "values": {"magnetic_order": "ferromagnetic", "kind_of_order_is_decided_in_this_method": false, "net_moment_μB_per_formula_unit": 0.39, "magnetisation_T": 0.057, "site_moments_μB": {"Pd1": 0.12, "Pd2": 0.1, "Pd3": 0.16}, "spin_polarisation_at_fermi_level_percent": -55, "with_spin_orbit": {"sizes_of_spin_moments_μB": {"Pd": 0.0}, "net_spin_moment_μB_per_formula_unit": 0.0}, "without_it_on_the_same_k_points": {"sizes_of_spin_moments_μB": {"Pd": 0.13}, "net_spin_moment_μB_per_formula_unit": 0.4}, "list_of_orders": [{"order": "parallel spins", "energy_meV_per_magnetic_atom": 0}, {"order": "no moments", "energy_meV_per_magnetic_atom": 0.9}]}, "ground_state": {"method": "r²SCAN", "program": "dft", "energy_above_hull_meV_per_atom": 34}, "notes_on_the_results": {"notes": ["By their coarse meshes of k-points, the list's energies can be several meV off.", "The polarisation is averaged over about 0.1 eV, and is negative since it favours the minority spin.", "The magnetic order is undecided, since the lowest states are too close to rank with confidence. One of them has no moments, and the values are for another. DFT often gives a metal weak moments that the real one lacks, so this one's may not be real.", "This is the lowest state found from 14 collinear starts. The list's distances and energies, per Pd, are from rougher runs with fewer k-points, on the structure relaxed from parallel spins. With the two compared states relaxed and with the full k-points, the best other state lies 1.3 meV per Pd higher.", "Its states at the Fermi level have no value with spin–orbit coupling, since the ground state and the further runs with it and without it don't all have the same net moment, which may or may not be the coupling's doing.", "The moments vanish in a run with spin–orbit coupling, so the magnetic order that is given may exist only without it."]}}